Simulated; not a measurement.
{"series": "Sn adatoms on α-quartz SiO₂(0001), with different endings", "what_changes": "the surface's ending", "about": "These values are gathered from the members' own records, and the series may have further members that aren't given here. A pair of members is compared in the methods that have both. The methods disagree on it if two put it in opposite orders, each by more than any stated margin, and it's otherwise too close to tell if one is within that margin. Signs are counted likewise. A percentage is null where the mean size is within the margin. Agreement between methods doesn't show that they're right.", "quantities": [{"quantity": "adsorption energy, in eV", "methods_and_checks": ["Plane-wave PAW in the DFT code. Sites and paths were searched on a learned potential that was corrected to each member's first method, and were converged in every semilocal one, while any hybrid's values are single points. An adsorption energy is from the clean slab and the free atom, and is negative where the atom binds. Against 26 measured adsorption energies of metal atoms, nearly all on metals, r²SCAN+rVV10's median error is 26% (0.53 eV; always guessing the measured median gives 15%), and it binds too strongly in 21. That misses our mark of 10%."], "members": [{"member": "bare α-quartz SiO₂(0001), closed by siloxane bridges", "note": "Its own record lists a doubt.", "r²SCAN+rVV10": -0.372, "rev-vdW-DF2": -0.327, "PBEsol": -0.227, "HSE06+D3(BJ)": -0.456}, {"member": "α-quartz SiO₂(0001) with 9.7 geminal silanols per nm²", "note": "Its own record lists a doubt, and the adatom is only metastable on the surface. The search's lowest site opens no bond of the surface's caps. A separate start, with the atom inside one of the surface's bonds to H, ended with one O–H bond open, 1.75 eV lower in r²SCAN+rVV10. So any barriers are those of a metastable adatom, and the barrier to that reaction wasn't calculated. Any adsorption energy in this series is that of the opened structure.", "r²SCAN+rVV10": -2.406, "rev-vdW-DF2": -2.379, "PBEsol": -2.349}], "agreement": {"margin": 0.02, "all methods": {"on_each_member's_sign": {"agree": 2, "disagree": 0}, "on_each_pair's_order": {"agree": 1, "disagree": 0}}, "rev-vdW-DF2 against r²SCAN+rVV10": {"on_each_member's_sign": {"agree": 2, "disagree": 0}, "on_each_pair's_order": {"agree": 1, "disagree": 0}, "mean_difference": 0.036, "mean_absolute_difference_as_percent_of_the_mean_size": 2.6, "mean_absolute_difference_in_changes_between_members_as_percent_of_their_mean_size": 0.9}, "PBEsol against r²SCAN+rVV10": {"on_each_member's_sign": {"agree": 2, "disagree": 0}, "on_each_pair's_order": {"agree": 1, "disagree": 0}, "mean_difference": 0.101, "mean_absolute_difference_as_percent_of_the_mean_size": 7.3, "mean_absolute_difference_in_changes_between_members_as_percent_of_their_mean_size": 4.3}}}]}